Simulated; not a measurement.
{"formula": "SrBe2Si2O7", "space_group": "Pmn2_1", "property": "spin–orbit splittings at the band edges", "method": {"name": "r²SCAN with spin–orbit coupling", "program": "dft", "known_error": "In our tests on 11 semiconductors with no atom heavier than tellurium, r²SCAN's split-off energies were typically 5% under the measured ones (in Carrier and Wei, arXiv:cond-mat/0403409), while its gaps are usually too narrow, and its spin splittings have had only one test against measurement (Sakano et al., arXiv:1205.3005)."}, "notes": ["The bands, and so the gap, were made self-consistent with spin–orbit coupling, with no atom moved.", "Coordinates of k are in the reciprocal axes of the conventional cell.", "The remaining notes are on the crystal's structure and ground state.", "The gap in r²SCAN is typically 20 to 30% too narrow, by our tests."], "structure": {"cell": {"a": 11.512, "b": 4.827, "c": 4.6}, "sites": [["Sr", "2a", 0, 0.1864, 0], ["Be", "4b", 0.2497, 0.8314, 0.0086], ["Si", "4b", 0.1273, 0.6718, 0.4956], ["O", "2a", 0, 0.788, 0.6118], ["O", "4b", 0.1309, 0.7257, 0.1503], ["O", "4b", 0.1345, 0.3469, 0.5725], ["O", "4b", 0.2272, 0.8589, 0.6537]], "relaxed_in": "r²SCAN", "starting_structure": "a guess, made by putting other elements into another crystal's structure, and relaxing or resizing it with learned potentials"}, "values": {"r²SCAN_gap_without_the_coupling_eV": 6.35, "r²SCAN_gap_with_the_coupling_eV": 6.34, "valence_top_at": "zone-boundary point k = (0.5, 0.5, 0.5)", "conduction_bottom_at": "Γ", "valence_spin_splitting_meV": 0, "valence_spin_splitting_coefficient_α_eV_Å": "under 0.05", "conduction_spin_splitting_meV": 0, "conduction_spin_splitting_coefficient_α_eV_Å": "under 0.05"}, "ground_state": {"method": "r²SCAN", "program": "dft", "energy_above_hull_meV_per_atom": 0, "magnetic_order": "none"}, "notes_on_the_results": {"notes": ["Without the coupling, neither edge is a threefold level that lies clear of the other bands, so no split-off energy is given.", "Spins at the valence edge: the band's two branches lie within 1 meV of each other. Near the zone-boundary point k = (0.5, 0.5, 0.5) they have no splitting that is linear in k, or one with a coefficient under 0.05 eV Å. The fit gives about 0.013, which is too small to be resolved here.", "Spins at the conduction edge: the band's two branches lie within 1 meV of each other. Near Γ they have no splitting that is linear in k, or one with a coefficient under 0.05 eV Å. The fit gives about 0.014, which is too small to be resolved here."]}, "run_times": {"this_property": ["r²SCAN+SOC single point with band energies (24 atoms, 40 k-points, with a search for the band edges over many further k-points): 85 s on 16 vCPUs (Intel Xeon)."]}}